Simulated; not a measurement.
{"material": "amorphous SiO₂/largely crystalline HfO₂ with an oxide layer of 50% Rb and 50% Ta", "family": "dipole layers between amorphous silica and largely crystalline hafnia", "design": {"dopant": "Rb", "codopant": "Ta", "share": 50}, "added_cations_1e14_per_cm2": {"Rb": 3.63, "Ta": 3.63}, "method": "Learned potentials made this structure. NEP89 quenched the two films, and PET-MAD relaxed them, and then, with every mass set to 25 u, melted the middle of the stack at 5000 K, held it at 3200 K for 4.5 ps, cooled it to 1400 K in 9 ps and then to 100 K, and relaxed it. r²SCAN at 500 eV (PAW, Γ point, dipole correction) then relaxed it for up to 12 steps, towards 0.12 eV/Å. Atoms tagged 0 stayed where the potentials put them, and those tagged 2 moved as one body. The undoped stacks' and crystalline oxides' values were calculated beforehand in the DFT code, with the same PAW files. A threshold shift is the vacuum step of a blank, which is the same stack with a layer of HfO₂, less this stack's.", "check_against_measurements": "This method missed its check: for six elements, differences between mean shifts were 0.32 V off, where 0.25 was allowed and predicting no change gives 0.44. That supports a large change's direction, and not its size. The other quantities are unchecked. No measured shift was compared for Rb.", "limits": "There is no silicon channel, gate metal or fixed charge, and the layer was put at the interface by hand. The potentials have no explicit long-range electrostatics. PET-MAD's energies favour large dipoles more than r²SCAN's do, so it probably exaggerates differences between layers. The slab's free faces can set its gap. The melt's height is fixed by an assumed volume for each oxide, which the added thickness mostly repeats.", "note": "This is one small glass. Its step scatters from glass to glass by 0.6 to 1.2 V, depending on the layer, so only the mean of many is a prediction. A state's shares are as the DFT code divides it among the atoms, and another division would give other shares.", "zero_of_the_shifts": "The blank only adds HfO₂ to HfO₂, which should shift nothing, yet its vacuum step lies 0.26 ± 0.05 V from that of the stack with no layer, for an unknown cause. So the zero of these shifts is unsure by about that much, and those from the blank were mostly more negative than the measured ones.", "threshold_shift_of_all_cells_V": {"mean": -1.18, "standard_error": 0.084, "cells": 128, "mean_from_the_stack_with_no_layer": -0.916}, "r2SCAN": {"vacuum_step_hafnia_less_silica_eV": -1.485, "slab_gap_eV": 4.092, "highest_filled_state_shares": {"O": 0.95, "Si": 0.02, "Hf": 0.02, "Ta": 0.0, "Rb": 0.01}, "lowest_empty_state_shares": {"O": 0.38, "Si": 0.0, "Hf": 0.18, "Ta": 0.44, "Rb": 0.0}, "threshold_shift_V": -0.16, "largest_force_left_eV_per_angstrom": 0.384, "dopants": {"Rb": {"effective_coordination_number": 6.36, "oxygen_bond_angstrom": 3.008, "share_of_its_oxygens_on_Si": 0.42, "share_of_its_oxygens_on_Hf": 0.5}, "Ta": {"effective_coordination_number": 4.73, "oxygen_bond_angstrom": 1.948, "share_of_its_oxygens_on_Si": 0.0, "share_of_its_oxygens_on_Hf": 0.86}}, "Si_O_Si_bridges": 48, "oxygens_on_one_Si": 1, "O_O_bonds": 0}, "structure_from_the_learned_potentials": {"cell_angstrom": [10.5, 10.5, 29.0], "elements": "O Si Si O O Si Si O O Si O O Si O O O O O Si O O O O O O O O O Si O O Si O O O Si Si O O O Si O O O Si O O Si O O Si Si Si O Si O O O O Si O O Si Si Si O Si Si O O O O O O Hf O Hf Hf O O O O Hf Hf O Hf O O O O O O Hf Hf O O Hf Hf O O Hf O O Hf Hf O O O O Hf Hf O O Hf O O Hf O O O O O Hf O O Hf O Hf O Hf O O O O Hf O O O Hf O O O O Hf Ta Ta O O Rb O O O O O Rb O Rb Rb O Ta O O Ta O", "tags": "01110100000101101000111101010101000000001111011110100011100101011101100111221122212122111222121122112212222111121121112212121211122222121122112111111111111111111111", "positions_angstrom": [[0.079, 10.281, 7.411], [7.611, 2.797, 11.817], [7.048, 5.513, 10.539], [1.234, 3.586, 9.553], [1.404, 2.57, 7.207], [6.677, 3.165, 8.886], [5.028, 10.358, 6.775], [2.867, 2.865, 5.097], [10.083, 4.404, 7.431], [9.795, 4.608, 5.819], [2.537, 8.238, 8.179], [7.708, 2.584, 9.987], [1.362, 2.436, 5.586], [8.988, 8.57, 11.47], [4.555, 0.372, 10.778], [9.0, 10.304, 5.252], [7.857, 6.839, 10.014], [5.268, 10.115, 8.354], [1.043, 3.939, 8.007], [8.203, 4.44, 5.468], [8.652, 9.144, 8.896], [5.726, 6.175, 11.26], [0.801, 2.216, 11.662], [0.659, 8.828, 9.907], [4.459, 1.349, 6.472], [0.317, 10.234, 12.033], [0.972, 0.906, 5.195], [4.465, 8.234, 10.046], [0.024, 10.211, 5.773], [1.567, 4.742, 11.84], [4.045, 9.175, 6.242], [4.78, 2.03, 10.79], [6.815, 3.069, 7.251], [0.403, 8.743, 5.252], [2.076, 5.134, 7.612], [9.358, 0.05, 8.463], [3.682, 5.298, 7.834], [0.218, 3.483, 5.059], [10.279, 6.094, 5.369], [7.656, 1.917, 5.132], [4.378, 6.692, 10.549], [0.787, 7.452, 12.177], [7.746, 4.504, 11.595], [3.337, 2.766, 11.089], [0.621, 7.326, 5.992], [3.946, 5.611, 9.412], [5.961, 2.364, 11.87], [5.221, 9.661, 9.901], [6.682, 9.31, 10.542], [2.228, 7.192, 5.782], [0.098, 8.746, 11.43], [4.264, 2.882, 5.943], [7.805, 0.562, 5.997], [8.265, 0.832, 7.542], [10.188, 1.106, 11.305], [5.237, 2.476, 9.302], [6.605, 4.776, 9.173], [6.435, 10.212, 5.993], [4.238, 3.925, 7.2], [1.674, 6.293, 11.39], [4.31, 6.599, 7.08], [1.273, 6.421, 9.822], [3.308, 7.849, 6.79], [1.801, 3.313, 11.044], [1.154, 7.719, 8.835], [9.996, 0.83, 9.716], [7.058, 3.302, 5.68], [8.0, 8.432, 10.182], [3.205, 6.741, 11.672], [5.545, 3.432, 5.063], [0.199, 7.421, 7.577], [8.757, 1.495, 11.908], [9.563, 7.426, 20.135], [6.822, 7.361, 19.89], [4.077, 3.861, 22.416], [0.196, 3.864, 23.89], [5.818, 9.211, 19.868], [3.052, 0.418, 18.572], [5.493, 5.616, 21.933], [2.963, 5.611, 22.128], [2.637, 0.36, 23.938], [9.616, 3.98, 20.236], [6.741, 2.11, 23.516], [3.097, 3.841, 18.518], [8.215, 5.611, 22.128], [6.742, 9.109, 23.516], [6.883, 3.792, 20.062], [7.157, 2.077, 18.276], [9.718, 2.121, 18.371], [7.887, 7.359, 23.94], [5.446, 3.864, 23.888], [5.49, 2.114, 21.93], [8.347, 3.77, 18.488], [1.492, 9.108, 23.517], [2.853, 2.121, 14.068], [4.188, 7.461, 16.693], [1.492, 5.61, 23.518], [4.079, 7.361, 22.417], [4.322, 7.447, 20.189], [2.128, 8.998, 18.364], [1.492, 2.11, 23.516], [0.196, 0.364, 23.889], [9.972, 9.472, 18.049], [9.329, 3.861, 22.416], [9.328, 7.362, 22.416], [0.195, 7.365, 23.892], [0.241, 2.114, 21.932], [8.355, 3.703, 16.458], [9.592, 0.323, 20.258], [3.182, 7.233, 18.528], [5.778, 5.497, 19.838], [2.964, 9.11, 22.128], [8.794, 0.615, 16.35], [8.188, 7.209, 18.392], [7.887, 0.359, 23.938], [4.336, 3.809, 20.296], [9.088, 2.547, 15.096], [4.441, 5.457, 18.362], [2.637, 7.358, 23.94], [2.964, 2.112, 22.127], [1.568, 4.031, 20.018], [8.214, 9.111, 22.128], [5.73, 2.096, 19.803], [2.638, 3.86, 23.941], [1.92, 2.144, 18.473], [9.328, 0.362, 22.415], [7.236, 9.204, 18.198], [8.371, 0.468, 18.542], [0.141, 8.808, 15.262], [4.077, 0.361, 22.415], [5.445, 0.365, 23.889], [0.243, 5.615, 21.933], [8.214, 2.112, 22.126], [5.445, 7.364, 23.891], [0.553, 9.092, 19.805], [0.242, 9.114, 21.932], [4.382, 2.087, 18.307], [4.323, 0.328, 20.286], [6.742, 5.61, 23.517], [5.492, 9.114, 21.933], [9.747, 5.697, 18.262], [0.348, 3.542, 15.054], [7.888, 3.86, 23.94], [0.506, 2.138, 19.876], [5.728, 8.556, 16.674], [1.833, 2.366, 15.472], [7.228, 7.39, 16.518], [4.73, 9.524, 18.154], [7.852, 9.876, 13.729], [1.881, 5.677, 18.233], [1.621, 0.322, 20.06], [6.914, 0.376, 20.099], [5.604, 9.513, 15.183], [0.174, 1.104, 14.846], [3.119, 9.902, 13.643], [1.552, 7.246, 20.087], [0.895, 6.108, 15.578], [5.793, 4.644, 15.585], [7.875, 2.913, 13.568], [0.111, 10.262, 16.26], [2.855, 3.62, 16.472], [1.954, 0.542, 16.523], [0.484, 5.65, 19.745], [7.192, 5.484, 18.308]]}, "structure_after_r2SCAN": {"cell_angstrom": [10.5, 10.5, 29.0], "elements": "O Si Si O O Si Si O O Si O O Si O O O O O Si O O O O O O O O O Si O O Si O O O Si Si O O O Si O O O Si O O Si O O Si Si Si O Si O O O O Si O O Si Si Si O Si Si O O O O O O Hf O Hf Hf O O O O Hf Hf O Hf O O O O O O Hf Hf O O Hf Hf O O Hf O O Hf Hf O O O O Hf Hf O O Hf O O Hf O O O O O Hf O O Hf O Hf O Hf O O O O Hf O O O Hf O O O O Hf Ta Ta O O Rb O O O O O Rb O Rb Rb O Ta O O Ta O", "tags": "01110100000101101000111101010101000000001111011110100011100101011101100111221122212122111222121122112212222111121121112212121211122222121122112111111111111111111111", "positions_angstrom": [[0.079, 10.281, 7.411], [7.486, 2.902, 11.676], [6.965, 5.581, 10.427], [1.177, 3.602, 9.556], [1.404, 2.57, 7.207], [6.557, 3.207, 8.841], [5.028, 10.358, 6.775], [2.867, 2.865, 5.097], [10.083, 4.404, 7.431], [9.795, 4.608, 5.819], [2.537, 8.238, 8.179], [7.599, 2.627, 9.914], [1.362, 2.436, 5.586], [8.906, 8.527, 11.452], [4.462, 0.412, 10.725], [9.0, 10.304, 5.252], [7.73, 6.906, 9.871], [5.268, 10.115, 8.354], [1.043, 3.939, 8.007], [8.203, 4.44, 5.468], [8.626, 9.167, 8.893], [5.678, 6.214, 11.232], [0.722, 2.22, 11.643], [0.61, 8.878, 9.893], [4.459, 1.349, 6.472], [0.139, 10.281, 12.008], [0.972, 0.906, 5.195], [4.39, 8.269, 10.077], [0.024, 10.211, 5.773], [1.419, 4.796, 11.809], [4.045, 9.175, 6.242], [4.664, 2.067, 10.704], [6.815, 3.069, 7.251], [0.403, 8.743, 5.252], [2.076, 5.134, 7.612], [9.358, 0.05, 8.463], [3.682, 5.298, 7.834], [0.218, 3.483, 5.059], [10.279, 6.094, 5.369], [7.656, 1.917, 5.132], [4.307, 6.719, 10.552], [0.733, 7.524, 12.169], [7.743, 4.587, 11.414], [3.233, 2.777, 11.064], [0.621, 7.326, 5.992], [3.893, 5.634, 9.415], [5.844, 2.444, 11.744], [5.156, 9.685, 9.901], [6.624, 9.361, 10.544], [2.228, 7.192, 5.782], [0.004, 8.785, 11.402], [4.264, 2.882, 5.943], [7.805, 0.562, 5.997], [8.265, 0.832, 7.542], [10.06, 1.172, 11.287], [5.12, 2.503, 9.217], [6.462, 4.82, 9.094], [6.435, 10.212, 5.993], [4.238, 3.925, 7.2], [1.609, 6.34, 11.4], [4.31, 6.599, 7.08], [1.253, 6.478, 9.826], [3.308, 7.849, 6.79], [1.706, 3.356, 11.071], [1.139, 7.76, 8.835], [9.937, 0.883, 9.698], [7.058, 3.302, 5.68], [7.924, 8.471, 10.155], [3.16, 6.71, 11.7], [5.545, 3.432, 5.063], [0.199, 7.421, 7.577], [8.639, 1.623, 11.849], [8.706, 8.407, 19.739], [5.97, 8.45, 19.415], [3.194, 4.926, 21.922], [-0.688, 4.929, 23.397], [4.906, 10.263, 19.404], [2.236, 1.497, 18.088], [4.609, 6.681, 21.44], [2.079, 6.676, 21.634], [1.754, 1.425, 23.445], [8.755, 5.047, 19.725], [5.857, 3.175, 23.023], [2.242, 4.934, 18.042], [7.331, 6.676, 21.635], [5.858, 10.175, 23.023], [6.009, 4.856, 19.557], [6.3, 3.103, 17.774], [8.839, 3.169, 17.886], [7.003, 8.425, 23.446], [4.562, 4.929, 23.395], [4.606, 3.179, 21.437], [7.474, 4.844, 17.982], [0.608, 10.174, 23.024], [2.301, 3.031, 13.794], [3.325, 8.518, 16.12], [0.608, 6.675, 23.025], [3.195, 8.426, 21.924], [3.425, 8.525, 19.678], [0.98, 10.064, 17.656], [0.608, 3.175, 23.023], [-0.688, 1.429, 23.396], [8.925, 10.149, 17.698], [8.445, 4.926, 21.923], [8.444, 8.428, 21.923], [-0.688, 8.431, 23.399], [-0.643, 3.18, 21.439], [7.631, 4.719, 15.984], [8.731, 1.366, 19.752], [2.326, 8.324, 17.961], [4.926, 6.584, 19.344], [2.08, 10.175, 21.635], [8.234, 1.386, 16.083], [7.36, 8.336, 17.939], [7.004, 1.425, 23.445], [3.475, 4.892, 19.794], [8.551, 3.239, 15.018], [3.56, 6.583, 17.885], [1.753, 8.423, 23.447], [2.08, 3.178, 21.634], [0.703, 5.067, 19.518], [7.33, 10.177, 21.635], [4.895, 3.152, 19.334], [1.754, 4.925, 23.448], [1.0, 3.222, 17.819], [8.444, 1.427, 21.922], [6.243, 10.294, 17.699], [7.51, 1.483, 18.078], [-0.433, 9.605, 15.017], [3.193, 1.427, 21.922], [4.562, 1.43, 23.395], [-0.641, 6.681, 21.44], [7.33, 3.177, 21.633], [4.561, 8.429, 23.398], [-0.362, 10.1, 19.356], [-0.642, 10.179, 21.439], [3.509, 3.129, 17.874], [3.468, 1.382, 19.815], [5.859, 6.675, 23.024], [4.609, 10.179, 21.44], [8.894, 6.8, 17.789], [-0.265, 4.294, 14.77], [7.004, 4.925, 23.447], [-0.348, 3.209, 19.352], [4.893, 9.595, 16.215], [1.29, 3.251, 15.211], [6.423, 8.472, 16.032], [3.71, 10.416, 17.731], [7.391, 10.312, 13.59], [1.014, 6.748, 17.742], [0.74, 1.374, 19.486], [6.039, 1.421, 19.63], [4.916, 10.642, 14.794], [-0.298, 1.864, 14.777], [2.574, 10.847, 13.37], [0.712, 8.338, 19.57], [-0.378, 6.871, 15.143], [4.886, 5.539, 15.108], [7.591, 3.118, 13.374], [-0.342, 10.959, 16.116], [2.23, 4.717, 16.029], [1.604, 1.395, 16.103], [-0.38, 6.719, 19.26], [6.352, 6.575, 17.83]]}, "run_times": ["melt and quench of 2 cells with the learned potential PET-MAD, 64 runs (164 atoms): 2,657 to 6,683 s each on 4 vCPUs (AMD EPYC, Intel Xeon).", "r²SCAN relaxation, 128 runs (164 atoms): 102 to 1,099 s each on 16 vCPUs (AMD EPYC, Intel Xeon).", "HSE06 single point, 4 runs (164 atoms): 450 to 1,037 s each on 16 vCPUs (AMD EPYC, Intel Xeon)."]}